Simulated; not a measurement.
{"formula": "InS", "space_group": "R3m", "property": "point defect", "of": {"defect": "interstitial H"}, "method": {"name": "HSE06 supercell at one k-point, with the atoms held where r²SCAN+rVV10 left them after a search in PBEsol, and corrected for its size", "program": "VASP 6.6.1, with our DFT code for the band gap and the permittivities, and pydefect 0.10.1 for the correction", "known_error": "Hydrogen's levels were 0.09 eV from measured ones on average in eight semiconductors."}, "notes": ["Charges from +1 to −1 were calculated, in a supercell of 48 atoms whose images lie 11.4 Å apart. There, at one mean-value k-point, away from Γ, VASP relaxed 15 defect structures with PBEsol, and then, with r²SCAN+rVV10, the best at each charge that the defect held. A relaxation stops, often at its first step in the second functional, once it is predicted to gain under 4 meV more in the first or 8 meV in the second, and that gain is counted. One that runs out of steps may have up to 50 meV left. The size correction (after Kumagai and Oba) uses a static permittivity of 6.7 to 9.8 by axis.", "Only its likeliest places were calculated, so a lower one may have been missed. Only the nearest neighbours are listed, so longer bonds may be left out.", "The remaining notes are on the crystal's structure and ground state.", "The gap in r²SCAN+rVV10 is typically 20 to 30% too narrow, by our tests."], "values": {"host_band_gap_eV": 1.66, "stable_charges": [1, -1], "transition_levels": [{"charges": "+1/-1", "above_valence_band_eV": 1.27, "below_conduction_band_eV": 0.39}]}, "structure": {"cell": {"a": 3.869, "c": 24.354}, "sites": [["In", "3a", 0, 0, 0], ["In", "3a", 0, 0, 0.1146], ["S", "3a", 0, 0, 0.2853], ["S", "3a", 0, 0, 0.4959]], "relaxed_in": "r²SCAN+rVV10", "starting_structure": "a calculated one from the Open Quantum Materials Database"}, "ground_state": {"method": "r²SCAN+rVV10", "program": "our DFT code", "energy_above_hull_meV_per_atom": 14, "magnetic_order": "none"}, "notes_on_the_results": {"notes": ["VASP then ran HSE06 on three of the defect's structures and on the perfect cell, with the atoms held. Those are the states that were stable in r²SCAN or might become so, and the hybrid hasn't tested any other charge. The valence-band top is the perfect cell's highest level, moved by r²SCAN's step from its k-point to the true top, and the gap of 1.7 eV is HSE06's by our DFT code.", "As the Fermi level rises through the gap, the defect's charge goes from +1 to −1. (+1/−1) lies 1.27 eV above the valence-band top and 0.39 eV below the conduction-band bottom. It takes more than one electron at once (negative U), and there the charge 0 lies 0.35 eV higher by a hydrogen-like estimate.", "Counting from the valence-band top, the study from r²SCAN+rVV10's energies, in the same gap, has (+1/−1) at 1.14 eV.", "At a charge of +1, it has 1 S at 1.36 Å. At a charge of −1, it has 3 In at 2.14 to 2.28 Å.", "The remaining notes are on the crystal's structure and ground state.", "The crystal lies 14 meV per atom above another structure of this formula, a measured one (COD 1540925) in space group Pnnm."]}, "run_times": {"this_property": ["Our DFT code, r²SCAN single point, 2 runs (4 atoms): 6 s (100 k-points) and 9 s (432 k-points) on 4 vCPUs (AMD EPYC).", "Our DFT code, r²SCAN single point with band energies, 2 runs (4 atoms, 100 k-points): 6 s (bands at 3 k-points) and 9 s (bands at 82 k-points) on 4 vCPUs (AMD EPYC).", "Our DFT code, HSE06 single point with band energies (4 atoms, 196 k-points, bands at 1 k-point): 36 s on 16 vCPUs (AMD EPYC).", "Our DFT code, r²SCAN single point with band energies (4 atoms, 256 k-points, bands at 4 k-points): 6 s on 4 vCPUs (AMD EPYC).", "Our DFT code, r²SCAN DFPT Γ-point phonons, permittivity and Born charges with their ground state (4 atoms, 256 k-points, 1,372-point k-mesh for the density and further k-points of its own for the field's response): 35 s on 16 vCPUs (AMD EPYC).", "pydefect, finite-size charge corrections, 17 runs: 2 to 3 s each on 4 vCPUs, summing to 35 s.", "Its runs, timed or not, include those on the perfect crystal, and the semilocal search for the defect's structures."]}}